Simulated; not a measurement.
{"guest": "Nb", "face": "CoSi₂(110)", "about": "Nb in place of Co, from the face inwards. That bears on whether it gathers at the face of a growing film of CoSi2, or is buried in it. The face was cut from the crystal with a = 5.35 Å, with Co and Si outermost.", "method": "Plane-wave PAW DFT in VASP 6.6.1, with its usual datasets at 450 eV. rev-vdW-DF2 made the structures, from the proposals of the learned potential PET-MAD. RPBE, BEEF-vdW and r²SCAN+rVV10 are single points on those, with all lengths scaled to each one's own lattice. The face is an ideal one, in a small cell with no other defect, and energies are electronic unless they say otherwise. The slab is Co24Si48, 9.5 Å thick with its lowest 24 atoms held, in a cell of 0.81 nm² by 23 Å. Its k-mesh is 2×2 shifted for structures and 4×4 shifted for energies, which are extrapolated from a Gaussian smearing of 0.2 eV, and have a dipole correction. The slab's runs have no spin, and each state was tested for a magnet from one start in rev-vdW-DF2. Against rev-vdW-DF2's, lengths are +0.7% in RPBE, +0.2% in BEEF-vdW, -0.7% in r²SCAN+rVV10. The guest is counted from solid Nb, and the atom that it replaces from ferromagnetic solid Co, which needn't be in equilibrium with this compound.", "search": "One Co atom was replaced in each of 3 of its planes. At each site, PET-MAD relaxed 32 starts up to 1.5 Å off the site, and DFT the lowest one or two that stayed within 2.4 Å of it and left the other atoms on theirs. Any structure in which whole planes of the film had slid was set aside, even if lower, since these values are for the unfaulted film. The guest may be lower between the atoms, on top of the face, or where a neighbour has filled the site, none of which is sought here, and nor is any barrier.", "known_errors": ["Our check against measurements, mostly quoted ones, had only lone atoms in pure metals, with no halogen and only two on a lattice site. It added the interstitials' zero-point energies. For the deepest H's energy against the enthalpy of solution in the bulk, in 14 cases (H), rev-vdW-DF2 was off by a mean 0.11 eV (24% of their mean size), and by 21% in the changes between them, which met our mark. The first figure is 42% in RPBE, 52% in BEEF-vdW and 23% in r²SCAN+rVV10. For the face's state against the deepest, beside the enthalpy of segregation, in 15 cases (C, S, Si and H), rev-vdW-DF2 was off by a mean 0.29 eV (23% of their mean size), and by 56% in the changes between them, which missed our mark. The first figure is 25% in RPBE, 25% in BEEF-vdW and 30% in r²SCAN+rVV10. Those on a lattice site were off by 0.70 eV (50%) and 0.75 eV (79%), against measurements that we had marked beforehand as weak.", "In random samples, the differences between a case's states and tops moved by a mean 0.01 eV (1% of their mean size) and at most 0.10 eV, in 174 cases, with two more k-points each way in rev-vdW-DF2. Lone atoms' formation energies then moved by a mean 0.01 eV (1% of their mean size) and at most 0.14 eV, in 171 cases. The Bader charges' grid wasn't tested.", "Our DFT code, a second code with its own datasets, differed on the energies between states and tops by a mean 0.02 eV (1% of their mean size) and at most 0.14 eV, in 122 cases, and in r²SCAN+rVV10 by a mean 0.02 eV (1% of their mean size) and at most 0.15 eV, in 122 cases. It didn't repeat the formation energies.", "On lattice sites, a larger slab moved those differences in rev-vdW-DF2 by a mean 0.11 eV (13% of their mean size) and at most 0.53 eV, in 18 cases, and the formation energies by a mean 0.09 eV (5% of their mean size) and at most 0.59 eV, in 20 cases.", "Between the atoms, a larger slab moved those differences in rev-vdW-DF2 by a mean 0.08 eV (4% of their mean size) and at most 0.37 eV, in 9 cases, and the formation energies by a mean 0.05 eV (4% of their mean size) and at most 0.20 eV, in 9 cases.", "With three times the starts, on the same potential, 1 of 119 states and 1 of 15 tops were new or over 0.05 eV lower."], "sites": [{"site_under_the_outermost_atoms_Å": 0.0, "the_guest_lies": "in the site", "formation_energy_eV": {"rev-vdW-DF2": 1.1, "RPBE": 1.03, "BEEF-vdW": 1.0, "r²SCAN+rVV10": 0.83, "range": "0.27 eV, 27% of their mean size", "signs": "agree"}, "energy_over_that_at_3.8_Å_eV": {"rev-vdW-DF2": -1.2, "RPBE": -1.04, "BEEF-vdW": -1.02, "r²SCAN+rVV10": -1.42, "range": "0.40 eV, 34% of their mean size", "signs": "agree"}, "in_rev-vdW-DF2": {"move_off_the_site_Å": 0.66, "height_over_the_clean_face's_outermost_atoms_Å": 0.31, "nearest_neighbours_Å": {"Si": [2.52, 2.52, 2.57, 2.62, 2.72, 2.74]}, "bader_charge_e": 0.74, "largest_move_of_a_film_atom_Å": 1.0, "it_and_its_neighbours_Å": "Nb 0.00 0.00 0.31; Si 0.18 -2.50 0.02; Si 0.14 1.04 -1.98; Si 2.56 0.03 0.51; Si -1.31 2.25 0.04; Si -1.22 -1.17 -1.82; Si -2.72 -0.09 -0.05"}}, {"site_under_the_outermost_atoms_Å": 1.9, "the_guest_lies": "beside or over the vacancy, rather than in it", "formation_energy_eV": {"rev-vdW-DF2": 1.56, "RPBE": 1.51, "BEEF-vdW": 1.46, "r²SCAN+rVV10": 1.33, "range": "0.23 eV, 16% of their mean size", "signs": "agree"}, "energy_over_that_at_3.8_Å_eV": {"rev-vdW-DF2": -0.73, "RPBE": -0.56, "BEEF-vdW": -0.56, "r²SCAN+rVV10": -0.93, "range": "0.37 eV, 53% of their mean size", "signs": "agree"}, "in_rev-vdW-DF2": {"move_off_the_site_Å": 1.06, "height_over_the_clean_face's_outermost_atoms_Å": -0.87, "nearest_neighbours_Å": {"Si": [2.6, 2.6, 2.63, 2.63, 2.63, 2.63, 3.02, 3.02]}, "bader_charge_e": 0.81, "largest_move_of_a_film_atom_Å": 1.11, "it_and_its_neighbours_Å": "Nb 0.00 0.00 -0.87; Si -1.10 -1.55 0.91; Si 1.10 1.55 0.91; Si 0.92 -2.24 -1.89; Si 2.42 -0.12 -1.89; Si -2.41 0.12 -1.90; Si -0.92 2.24 -1.90; Si -0.73 -1.03 -3.62; Si 0.73 1.03 -3.62"}}, {"site_under_the_outermost_atoms_Å": 3.8, "the_guest_lies": "in the site", "formation_energy_eV": {"rev-vdW-DF2": 2.3, "RPBE": 2.07, "BEEF-vdW": 2.02, "r²SCAN+rVV10": 2.25, "range": "0.28 eV, 13% of their mean size", "signs": "agree"}, "in_rev-vdW-DF2": {"move_off_the_site_Å": 0.6, "height_over_the_clean_face's_outermost_atoms_Å": -3.19, "nearest_neighbours_Å": {"Si": [2.52, 2.52, 2.56, 2.56, 2.56, 2.56, 2.77, 2.78]}, "bader_charge_e": 0.67, "largest_move_of_a_film_atom_Å": 0.84, "it_and_its_neighbours_Å": "Nb 0.00 0.00 -3.19; Si 0.75 1.06 -1.03; Si -0.75 -1.06 -1.03; Si 2.47 -0.11 -3.86; Si -0.92 2.29 -3.86; Si 0.92 -2.29 -3.86; Si -2.47 0.10 -3.86; Si 0.75 1.07 -5.64; Si -0.76 -1.07 -5.64"}}], "doubts": ["Some of these results are doubtful; see the notes after them."], "notes_on_the_results": {"doubts": ["The state at 3.8 Å isn't the lowest that was found. A structure with the guest over 2.4 Å from the site lies 0.16 eV lower, in rev-vdW-DF2 on the structures' mesh, and such structures weren't sought for themselves."]}, "run_times": ["rev-vdW-DF2 single points on a crystal at several volumes in VASP, 3 runs (1 to 3 atoms): 382 to 432 s each on 16 vCPUs (AMD EPYC).", "RPBE single points on a crystal at several volumes in VASP, 3 runs (1 to 3 atoms): 25 to 76 s each on 16 vCPUs (AMD EPYC, Intel Xeon).", "BEEF-vdW single points on a crystal at several volumes in VASP, 3 runs (1 to 3 atoms): 380 to 445 s each on 16 vCPUs (AMD EPYC).", "r²SCAN+rVV10 single points on a crystal at several volumes in VASP, 3 runs (1 to 3 atoms): 96 to 214 s each on 16 vCPUs (AMD EPYC).", "a search with the learned potential PET-MAD, 4 runs (72 atoms): 59 to 103 s each on 16 vCPUs (AMD EPYC, Intel Xeon).", "rev-vdW-DF2 relaxation of a slab in VASP, with the learned potential PET-MAD choosing the steps, 8 runs (72 atoms): 386 to 1,211 s each on 16 vCPUs (AMD EPYC, Intel Xeon).", "rev-vdW-DF2 single point on a slab in VASP, with Bader's charges by critic2, 4 runs (72 atoms): 453 to 645 s each on 16 vCPUs (AMD EPYC, Intel Xeon).", "RPBE, BEEF-vdW and r²SCAN+rVV10 single points on a slab in VASP, 4 runs (72 atoms): 2,186 to 2,959 s each on 16 vCPUs (AMD EPYC, Intel Xeon).", "rev-vdW-DF2 test for spin in VASP, 4 runs (72 atoms): 600 to 1,066 s each on 16 vCPUs (AMD EPYC, Intel Xeon)."]}